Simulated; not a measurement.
{"formula": "NaAgCu2Cl4", "space_group": "I-42m", "property": "effective masses", "method": {"name": "r²SCAN without spin–orbit coupling or phonons, as the bare bands' conductivity masses, averaged over each edge's carriers at 300 K", "program": "The DFT code and BoltzTraP2 26.3.1"}, "notes": ["A carrier's mass is the harmonic mean over directions.", "The distance to the next band is the least at one k-point, among the states within 0.1 eV of the edge.", "Spin–orbit coupling splits a degenerate valence top, and can make the holes' density-of-states mass lighter.", "The remaining notes are on the crystal's structure and ground state.", "r²SCAN binds monovalent Cu in halides too weakly against divalent Cu and the metal, by 0.3 to 0.5 eV for each Cu atom in our tests against measurement. So it makes the real CuCl, CuBr and CuI unstable, and halides with less Cu too stable.", "r²SCAN puts Cu's and Ag's filled d levels too high, so such a compound's gap is typically 1 to 2 eV too narrow, and can close."], "caution": "Some of these results are doubtful; see the notes after them.", "structure": {"cell": {"a": 5.567, "c": 11.91}, "sites": [["Na", "2a", 0, 0, 0], ["Ag", "2b", 0, 0, 0.5], ["Cu", "4d", 0, 0.5, 0.25], ["Cl", "8i", 0.245, 0.245, 0.355]], "relaxed_in": "r²SCAN", "starting_structure": "a calculated one from the Alexandria database"}, "values": {"electron_mass_mₑ": 0.36, "electron_masses_by_direction_mₑ": {"in the ab plane": 0.37, "along c": 0.35}, "electron_density_of_states_mass_mₑ": 0.35, "effective_density_of_conduction_states_at_300_K_per_cm3": 5.2e+18, "conduction_bottom_at": "Γ", "distance_to_the_next_conduction_band_eV": 2.74, "hole_mass_mₑ": 3.1, "hole_masses_by_direction_mₑ": {"in the ab plane": 2.5, "along c": 6.6}, "hole_density_of_states_mass_mₑ": 6.1, "effective_density_of_valence_states_at_300_K_per_cm3": 3.8e+20, "valence_top_at": "Γ", "distance_to_the_next_valence_band_eV": 0.0}, "ground_state": {"method": "r²SCAN", "program": "dft", "energy_above_hull_meV_per_atom": 76, "magnetic_order": "none"}, "notes_on_the_results": {"notes": ["Two bands meet at the valence top, to within 5 meV.", "The gap of these bands, 1.17 eV, is well under HSE06's with spin–orbit coupling, 2.54, so their edges may be other states than the real ones, or have other shapes."], "on_the_method": {"known_error": "We have no test on bands as narrow as its holes', whose masses depend strongly on the functional, and whose real carriers often hop as small polarons."}}, "run_times": {"this_property": ["r²SCAN single point with band energies, 4 runs (8 atoms, 75 k-points): from 11 s (bands at 1 k-point) to 46 s (bands at 135 k-points) on 4 vCPUs (Intel Xeon), summing to 93 s.", "r²SCAN single point with band energies, 3 runs (8 atoms, 75 k-points): from 13 s (bands at 184 k-points) to 27 s (bands at 320 k-points) on 16 vCPUs (Intel Xeon), summing to 53 s.", "BoltzTraP2, band interpolation and Boltzmann transport (8 atoms, 5 bands, 391 irreducible k-points): 12 s on 4 vCPUs (AMD EPYC).", "Together these used 21 vCPU-minutes."]}}